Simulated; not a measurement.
{"formula": "Pm3AgO6", "space_group": "P-1", "property": "refractive index and optical absorption", "method": {"name": "r²SCAN by independent particles, moved to HSE06's gap, without excitons, local fields, phonons or spin–orbit coupling", "program": "our DFT code", "known_error": "We have no test with 4f electrons held in the core, and in our tests on 54 other crystals with direct gaps over 1.2 eV, it missed the refractive index measured below the gap by 3% on average."}, "notes": ["The 4f electrons of Pm are held in the core, so every transition from or to them is missing, and the real crystal can absorb light below these onsets.", "The onsets share the error of HSE06's gap. In our one test on a compound with trivalent Cu, Ag or Au, the mixed-valent AgO, HSE06's gap was a few tenths of an eV narrower than the measured one, though it often overstates other metals' gaps between d levels.", "Coordinates of k are in the reciprocal axes of the conventional cell.", "The remaining notes are on the crystal's structure and ground state.", "Pm is calculated as trivalent, with its 4f electrons held in the core, so their moment and levels are left out. Its PAW file is pslibrary's, regenerated with an added f projector that was set by agreement with VASP.", "In our tests on oxides and fluorides of Cu or Ag that is beyond divalent, the gap in r²SCAN was typically 45 to 65% narrower than HSE06's, which may itself be too wide."], "values": {"refractive_index_at_long_wavelengths": 2.23, "electronic_permittivity": 4.98, "refractive_index_at_589_nm": 2.39, "refractive_index_at_589_nm_by_polarisation": {"at 40° from a": 2.04, "at 33° from c": 2.47, "at 21° from b": 2.62}, "birefringence_at_long_wavelengths": 0.42, "birefringence_at_589_nm": 0.589, "abbe_number": null, "onset_of_direct_absorption_at_1_per_μm_eV": 2.66, "onset_above_band_gap_eV": 0.2, "onset_of_direct_absorption_at_10_per_μm_eV": 3.02, "direct_absorption_at_589_nm_per_μm": 0, "efficiency_of_an_ideal_solar_cell_0.5_μm_thick_by_direct_absorption_percent": 8.5}, "structure": {"cell": {"a": 3.757, "b": 5.667, "c": 7.092, "alpha": 91.01, "beta": 103.13, "gamma": 91.09}, "sites": [["Ag", "1a", 0, 0, 0], ["Pm", "1b", 0, 0, 0.5], ["Pm", "2i", 0.3881, 0.4712, 0.2323], ["O", "2i", 0.13, 0.7919, 0.7974], ["O", "2i", 0.1547, 0.2961, 0.8811], ["O", "2i", 0.4843, 0.7442, 0.4809]], "relaxed_in": "r²SCAN", "starting_structure": "a guess, made by putting other elements into another crystal's structure, and relaxing or resizing it with learned potentials"}, "ground_state": {"method": "r²SCAN", "program": "our DFT code", "energy_above_hull_meV_per_atom": 0, "magnetic_order_without_4f_moments": "none"}, "notes_on_the_results": {"notes": ["Every transition is moved up by 1.07 eV, which makes the least direct gap 2.62 eV, as in HSE06. The band gap in HSE06 is 2.46 eV, and without phonons nothing is absorbed between the two.", "The transition across r²SCAN's least direct gap, at the zone-boundary point k = (0, 0.5, −0.5), is forbidden or nearly so: its Kane energy 2|p|²/m is under 0.01 eV. No transition at that point up to 3.0 eV higher has a mean Kane energy of 1 eV.", "Some polarisation reaches 1 per μm at 2.62 eV, and at 2.96 eV all of them do, a spread of 0.34 eV. The first polarisation lies at 22° from c and the last at 38° from a, 82° apart.", "Up to 10 eV, the mean ε₂, smoothed by 0.1 eV, has peaks of 4.9 at 3.7 eV, 2.3 at 4.9 eV, 3.1 at 5.6 eV and 5.0 at 9.2 eV.", "The mean index rises by 0.1995 from 656 to 486 nm, for an Abbe number of 7.0, which doesn't count, since the crystal absorbs at or near those wavelengths.", "Sunlight (AM1.5G) offers 6.8 mA/cm² above the band gap of 2.46 eV, of which a film 500 nm thick on a mirror, with no reflection at its front, absorbs 4.3 by direct transitions. With only the radiative loss of a perfect absorber with that gap, a film's efficiency would be 8.5%.", "In hindsight, the test on AgO probably shows no error of HSE06's."]}, "run_times": {"this_property": ["Our DFT code, HSE06 single point with band energies (10 atoms, 108 k-points, bands at 8 k-points): 3.7 min on 16 vCPUs (Intel Xeon).", "Our DFT code, r²SCAN single point with independent-particle optics (10 atoms, 108 k-points, 91 bands, k·p interpolation between the k-points): 60 s on 4 vCPUs (Intel Xeon).", "Our DFT code, r²SCAN single point with independent-particle optics (10 atoms, 108 k-points, 1 k-point for the optics, 31 empty bands): 23 s on 4 vCPUs (Intel Xeon).", "Together these used 65 vCPU-minutes."]}}